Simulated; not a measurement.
{"formula": "In6MoO12", "space_group": "R-3", "property": "point defect", "of": {"defect": "In on Mo's site"}, "method": {"name": "DD-RSH-CAM supercell at one k-point, with the atoms held where r²SCAN left them after a search in PBEsol, and corrected for its size", "program": "VASP 6.6.1, with our DFT code for the band gap and the permittivities, and pydefect 0.10.1 for the correction"}, "notes": ["Charges from +1 to −3 were calculated, in a supercell of 76 atoms whose images lie 9.5 Å apart. There, at one mean-value k-point, away from Γ, VASP relaxed 19 defect structures with PBEsol, and then, with r²SCAN, the best at each charge that the defect held. A relaxation stops, often at its first step in the second functional, once it is predicted to gain under 4 meV more in the first or 8 meV in the second, and that gain is counted. One that runs out of steps may have up to 50 meV left. The size correction (after Kumagai and Oba) uses a static permittivity of 21 to 99 by axis.", "VASP then ran DD-RSH-CAM on six of the defect's structures and on the perfect cell, with the atoms held. Those are the states that were stable in r²SCAN or might become so, and the hybrid hasn't tested any other charge. The valence-band top is the perfect cell's highest level, moved by r²SCAN's step from its k-point to the true top, and the gap of 4.5 eV is DD-RSH-CAM's by our DFT code. DD-RSH-CAM's share of exact exchange falls from 100% at short range to 19% at long range, which is the inverse of the crystal's electronic permittivity, and is half way between at 0.3 Å. Where a band edge is made of d levels whose shell isn't full, DD-RSH-CAM's gap can be far too wide: by 1 to 3 eV in the monoxides from MnO to NiO (Liu et al., 2020, J. Phys.: Condens. Matter 32, 015502). In our tests it is 0.7 eV too wide in TiO₂, whose shell is empty, and in LiCoO₂, whose cobalt has no moment, it is 6.5 eV where HSE06 gives 4.2.", "This In has no valence electron left to give once the defect's charge is −3, so at +1 the further holes are on the host's atoms. Only the nearest neighbours are listed, so longer bonds may be left out.", "The remaining notes are on the crystal's structure and ground state.", "The gap in r²SCAN is typically 20 to 30% too narrow, by our tests."], "caution": "Some of these results are doubtful; see the notes after them.", "structure": {"cell": {"a": 9.508, "c": 8.951}, "sites": [["In", "18f", 0.0336, 0.2497, 0.6445], ["Mo", "3a", 0, 0, 0], ["O", "18f", 0.0172, 0.1768, 0.8814], ["O", "18f", 0.0195, 0.2187, 0.3946]], "relaxed_in": "r²SCAN", "starting_structure": "a calculated one from the Alexandria database"}, "values": {"host_band_gap_eV": 4.51, "stable_charges": [1, 0, -3], "transition_levels": [{"charges": "+1/0", "above_valence_band_eV": 0.23, "below_conduction_band_eV": 4.28}, {"charges": "0/-3", "above_valence_band_eV": 1.72, "below_conduction_band_eV": 2.79}]}, "ground_state": {"method": "r²SCAN", "program": "our DFT code", "energy_above_hull_meV_per_atom": 32, "magnetic_order": "none"}, "notes_on_the_results": {"notes": ["As the Fermi level rises through the gap, the defect's charge goes from +1 to 0, then −3. (+1/0) lies 0.23 eV above the valence-band top and 4.28 eV below the conduction-band bottom. (0/−3) lies 1.72 eV above the valence-band top and 2.79 eV below the conduction-band bottom. It takes more than one electron at once (negative U), and there the charge −1 lies 0.96 eV higher and −2 lies 0.20 eV higher.", "Counting from the valence-band top, the study from r²SCAN's energies, in HSE06's gap of 3.7 eV, has (+1/0) at 0.78 eV; (0/−2) at 1.01 eV; (−2/−3) at 1.04 eV. That puts (+1/0) 2.89 eV, (0/−2) 2.66 eV and (−2/−3) 2.63 eV below HSE06's conduction-band bottom. Not all of that study's levels are settled.", "At a charge of −3, it has 6 O at 2.16 Å, where Mo had 6 O at 1.92 Å. At a charge of 0, with one unpaired electron and 71% of the atoms' spin on two O, it has 6 O at 2.04 to 2.41 Å, where Mo had 6 O at 1.92 Å, and lies 0.3 Å off the site, and one O atom has moved 1.7 Å off its site, and two O have formed a bond of 1.43 Å. At a charge of +1, it has 6 O at 2.03 to 2.44 Å, where Mo had 6 O at 1.92 Å, and lies 0.4 Å off the site, and one O atom has moved 1.8 Å off its site, and two O have formed a bond of 1.39 Å.", "At a charge of +1, DD-RSH-CAM leaves a force of 1.9 eV/Å, net of any in the perfect cell, on an atom, so that state might gain up to some tenths of an eV by relaxing.", "In the study in r²SCAN, the last hole at a charge of +1 is bound hardly more deeply, if at all, than one that traps itself in the perfect crystal, which gains 0.85 eV with its self-interaction avoided. So it may belong or pass to the host, and that charge may not be stable."], "on_the_method": {"known_error": "This sort of defect wasn't checked systematically, but donors' levels deeper than 0.1 eV were 0.4 eV from measured ones on average, and anion vacancies' 0.2 eV."}}, "run_times": {"this_property": ["Our DFT code, r²SCAN DFPT permittivity and Born charges with their ground state (19 atoms, 81 k-points, further k-points of its own for the field's response): 20 s on 16 vCPUs (AMD EPYC).", "Our DFT code, RPA@r²SCAN dielectric matrix at one q-point with its ground state (19 atoms, 4 k-points, 974 empty bands, 150 eV screening cutoff): 18 s on 16 vCPUs (AMD EPYC).", "Our DFT code, DD-RSH-CAM single point (19 atoms, 54 k-points): 71 s on 16 vCPUs (AMD EPYC).", "Our DFT code, DD-RSH-CAM's screened stand-in single point with band energies (19 atoms, 54 k-points, bands at 3 k-points): 75 s on 16 vCPUs (AMD EPYC).", "Our DFT code, r²SCAN single point (19 atoms, 54 k-points): 9 s on 4 vCPUs (Intel Xeon 6975P-C).", "Our DFT code, HSE06 single point with band energies (19 atoms, 54 k-points, bands at 3 k-points): 57 s on 16 vCPUs (AMD EPYC).", "Our DFT code, r²SCAN single point with band energies (19 atoms, 100 k-points, bands at 4 k-points): 5 s on 16 vCPUs (Intel Xeon).", "Our DFT code, r²SCAN DFPT Γ-point phonons, permittivity and Born charges with their ground state (19 atoms, 81 k-points, further k-points of its own for the field's response): 62 s on 16 vCPUs (AMD EPYC).", "Our DFT code, r²SCAN DFPT Γ-point phonons with their ground state (19 atoms, 275 k-points): 84 s on 16 vCPUs (AMD EPYC).", "pydefect, finite-size charge corrections, 33 runs: 2 to 4 s each on 4 vCPUs, summing to 82 s.", "Its runs, timed or not, include those on the perfect crystal, and the semilocal search for the defect's structures."]}}